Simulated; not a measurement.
{"formula": "FePt", "space_group": "P4/mmm", "property": "dilute substitutional solute", "of": {"solute": "Cu"}, "method": {"name": "r²SCAN supercell, relaxed in a fixed cell and corrected for its strain", "program": "dft", "known_error": "In pure non-magnetic metals, plain r²SCAN missed 22 measured heats of solution by 0.13 eV on average and up to 0.5, 32 changes of volume by 0.6 Å³ and up to 3.8, with transition metals' the worst, and 18 bindings with a vacancy by 0.07 eV and up to 0.2, and all three heats at saturation were 0.3 to 0.7 eV too high; no compound was checked; no magnet was checked in this functional."}, "notes": ["One atom of Cu took the place of one of Fe or Pt in a ferromagnetic supercell of 64 atoms that repeats every 10.7 Å, and the atoms were relaxed in the fixed cell. Each of two unlike sites was calculated.", "No site between the atoms was calculated. Each relaxation kept its starting symmetry, so a lower form with less would have been missed. Zero-point motion and the entropy of vibrations are left out.", "The values leave out spin–orbit coupling.", "The remaining notes are on the crystal's structure and ground state.", "r²SCAN can give a metal moments that are too large, or that the real one lacks, and can choose the wrong order."], "values": {"replaces": "Fe", "heat_of_solution_from_its_element_eV": -0.14, "chemical_potential_of_the_replaced_atom_for_that_heat_from_its_element_eV": -0.43, "heat_of_solution_at_saturation_eV": 0.24, "change_of_volume_Å3_per_solute_atom": -0.6}, "structure": {"cell": {"a": 2.732, "c": 3.726}, "sites": [["Fe", "1a", 0, 0, 0], ["Pt", "1d", 0.5, 0.5, 0.5]], "relaxed_in": "r²SCAN", "starting_structure": "a measured one from the Crystallography Open Database"}, "ground_state": {"method": "r²SCAN", "program": "dft", "energy_above_hull_meV_per_atom": 0, "magnetic_order": "ferromagnetic"}, "notes_on_the_results": {"notes": ["Its heat of solution on Fe is −0.14 eV, counted from fcc Cu (space group Fm-3m), so dissolving it gives off heat. That is for the growth of the host that favours the solute most, with a chemical potential, counted from the element at 0 K, of −0.43 eV for Fe, in equilibrium with solid Fe₃Pt₅ from Alexandria. It would be 0.26 eV on Pt, in the growth that favours each. So those differences aren't site preferences. In a growth in which the host is poorest in Fe, the Cu prefers the site of Fe to that of Pt by 0.75 eV. In a growth in which the host is poorest in Pt, the Cu prefers the site of Fe to that of Pt by 0.04 eV. At saturation the heat on Fe is 0.24 eV, with chemical potentials, counted from the elements at 0 K, of −0.02 eV for Cu and −0.07 eV for Fe, in equilibrium with solid FePt₂Cu from OQMD. That heat depends on how stable solid FePt₂Cu really is, for which only a predicted structure was used. The higher that is, the less dissolves.", "Relaxing moves the nearest atoms: 8 Pt by 0.02 Å inwards on average; 4 Fe by 0.05 Å outwards on average. By the cell's stress and the host's bulk modulus, each atom of Cu would shrink the crystal by 0.6 Å³, or 4% of a mean atom's volume. The Cu has next to no moment. It changes the crystal's net moment by −3.12 μB."]}, "run_times": {"this_property": ["Choice of a supercell: 3 s on 16 vCPUs (Intel Xeon).", "r²SCAN single point, 3 runs (2 atoms, 6,144 k-points, spin-polarised): 12 to 16 s each on 4 vCPUs (AMD EPYC), summing to 43 s.", "r²SCAN single point, 7 runs (64 atoms, spin-polarised): from 41 s (16 k-points) to 3.5 min (192 k-points) on 16 vCPUs (AMD EPYC), summing to 14 min.", "r²SCAN relaxation in a fixed cell, 4 runs (64 atoms, 16 k-points, spin-polarised): from 55 s (4 steps) to 79 s (5 steps) on 16 vCPUs (AMD EPYC), summing to 4.2 min.", "Together these used 4.8 vCPU-hours.", "Its runs, timed or not, include those on the perfect crystal, but not any shared ones behind its elements' energies and its competing phases."]}}